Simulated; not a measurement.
{"formula": "C18H18Cu3N18Na2O6", "space_group": "P-1", "property": "effective masses", "method": {"name": "r²SCAN+rVV10 without spin–orbit coupling or phonons, as the bare bands' conductivity masses, averaged over each edge's carriers at 300 K", "program": "The DFT code and BoltzTraP2 26.3.1"}, "notes": ["A carrier's mass is the harmonic mean over directions.", "The distance to the next band is the least at one k-point, among the states within 0.1 eV of the edge.", "A density-of-states mass is that of one band with both spins which would hold as many carriers.", "The moments are held in their order, which a real crystal may have lost at 300 K. Another order, even of nearly the same energy, can halve or double a heavy mass.", "Values are capped at 50 mₑ. A heavier mass is only rough, and the interpolation's noise can make it far too light.", "Coordinates of k are in the reciprocal axes of the conventional cell.", "The remaining notes are on the crystal's structure and ground state.", "r²SCAN makes azides too stable beside N₂. So an azide can seem stable though the real one would release energy by giving off N₂.", "Without a U, the gap in r²SCAN+rVV10 of a compound with moments on an open d shell can be several times too narrow.", "r²SCAN+rVV10 can choose the wrong magnetic order, or give one to a crystal that really has none."], "caution": "Some of these results are doubtful; see the notes after them.", "values": {"electron_mass_mₑ": 34, "electron_masses_by_direction_mₑ": {"at 4° from c": 13, "at 10° from [1−10]": "over 50", "at 15° from [11−1]": "over 50"}, "electron_mass_within_layers_mₑ": "over 50", "electron_density_of_states_mass_mₑ": 10, "effective_density_of_conduction_states_at_300_K_per_cm3": 8.1e+20, "conduction_bottom_at": "near k = (0.39, 0.12, 0.5)", "distance_to_the_next_conduction_band_of_its_spin_eV": 0.0, "distance_to_the_conduction_bottom_of_the_other_spin_eV": 1.07, "hole_mass_mₑ": 7.0, "hole_masses_by_direction_mₑ": {"at 4° from c": 3.5, "at 15° from the normal to the ac plane": 7.6, "at 2° from the normal to the bc plane": "over 50"}, "hole_mass_within_layers_mₑ": 10, "hole_density_of_states_mass_mₑ": 4.5, "effective_density_of_valence_states_at_300_K_per_cm3": 2.4e+20, "valence_top_at": "zone-boundary point k = (0, 0, 0.5)", "distance_to_the_next_valence_band_of_its_spin_eV": 0.05, "distance_to_the_valence_top_of_the_other_spin_eV": 0.03}, "structure": {"cell": {"a": 8.945, "b": 9.205, "c": 10.497, "alpha": 62.95, "beta": 69.78, "gamma": 66.97}, "sites": [["Na", "2i", 0.3253, 0.8979, 0.1411], ["Cu", "1a", 0, 0, 0], ["Cu", "2i", 0.0485, 0.549, 0.102], ["C", "2i", 0.0352, 0.1408, 0.3088], ["C", "2i", 0.0409, 0.8764, 0.7811], ["C", "2i", 0.0508, 0.7522, 0.615], ["C", "2i", 0.2095, 0.7809, 0.7881], ["C", "2i", 0.2182, 0.6589, 0.623], ["C", "2i", 0.2912, 0.0529, 0.3876], ["C", "2i", 0.2954, 0.7887, 0.8753], ["C", "2i", 0.2959, 0.6734, 0.7066], ["C", "2i", 0.4634, 0.9392, 0.3566], ["O", "2i", 0.05, 0.0237, 0.1486], ["O", "2i", 0.1962, 0.0467, 0.3047], ["O", "2i", 0.2387, 0.8721, 0.9569], ["N", "2i", 0.0638, 0.2658, 0.8294], ["N", "2i", 0.1028, 0.2891, 0.7011], ["N", "2i", 0.1403, 0.3969, 0.9893], ["N", "2i", 0.1448, 0.3028, 0.5805], ["N", "2i", 0.2509, 0.4704, 0.1722], ["N", "2i", 0.2697, 0.2919, 0.9815], ["N", "2i", 0.272, 0.5453, 0.2294], ["N", "2i", 0.2992, 0.6136, 0.2844], ["N", "2i", 0.3937, 0.1886, 0.9734], ["H", "2i", 0.0086, 0.2614, 0.4517], ["H", "2i", 0.2324, 0.0083, 0.5035], ["H", "2i", 0.283, 0.577, 0.5607], ["H", "2i", 0.2904, 0.1845, 0.3527], ["H", "2i", 0.4266, 0.7134, 0.8698], ["H", "2i", 0.4241, 0.6017, 0.7131], ["H", "2i", 0.4611, 0.8086, 0.3916], ["H", "2i", 0.4558, 0.0639, 0.5841], ["H", "2i", 0.4806, 0.0152, 0.7598]], "relaxed_in": "r²SCAN+rVV10", "starting_structure": "a measured one from the Crystallography Open Database"}, "ground_state": {"method": "r²SCAN+rVV10", "program": "dft", "energy_above_hull_meV_per_atom": 374, "magnetic_order": "ferromagnetic", "kind_of_order_is_decided_in_this_method": false}, "notes_on_the_results": {"notes": ["Electrons, whose edge lies at a point near k = (0.39, 0.12, 0.5): 13.3 mₑ at 4° from c, 110 at 10° from [1−10] and 300 at 15° from [11−1], with a harmonic mean of 34.3. Within the layers the mass runs from 48.0 mₑ at 9° from b to 120 at 15° from the normal to the bc plane, with a harmonic mean of 68, or 49.0 with the heavier counted as 50. Their density-of-states mass, that of one band with both spins which would hold as many carriers as all their valleys do, is 10.1 mₑ. At the edge's own wavevector, the next band of its spin lies 0.09 eV higher. Among the states within 0.1 eV of the edge, that vertical distance falls to zero. The other spin's edge lies about 1.07 eV higher.", "Holes, whose edge lies at the zone-boundary point k = (0, 0, 0.5): 3.51 mₑ at 4° from c, 7.59 at 15° from the normal to the ac plane and 71 at 2° from the normal to the bc plane, with a harmonic mean of 6.97. Within the layers the mass runs from 5.74 mₑ at 4° from b to 40.9 at 13° from the normal to the bc plane, with a harmonic mean of 10.1. Their density-of-states mass, that of one band with both spins which would hold as many carriers as all their valleys do, is 4.52 mₑ. At the edge's own wavevector, the next band of its spin lies 0.14 eV lower. Among the states within 0.1 eV of the edge, that vertical distance falls to about 0.05 eV. The other spin's edge lies about 0.03 eV lower.", "HSE06 puts the conduction bottom at zone-boundary point k = (0, 0.5, 0), so the electrons' masses may differ from these.", "HSE06 puts the valence top at zone-boundary point k = (0.5, 0, 0.5), so the holes' masses may differ from these.", "The gap of these bands, 0.97 eV, is well under HSE06's, 2.15, but HSE06 can overstate the gaps of such compounds, so either may be the nearer.", "The remaining notes are on the crystal's structure and ground state.", "Its volume ends 6% smaller than in the measured structure from which it began. The calculation leaves out thermal and zero-point expansion.", "The magnetic order is undecided, since the lowest states are too close to rank with confidence."], "on_the_method": {"known_error": "We have no test on magnets or on bands as narrow as its electrons' and holes', whose masses depend strongly on the functional, and whose real carriers often hop as small polarons."}}, "run_times": {"this_property": ["r²SCAN+rVV10 single point with band energies, 6 runs (65 atoms, 64 k-points, spin-polarised): from 63 s (bands at 1 k-point) to 4.2 min (bands at 320 k-points) on 16 vCPUs (AMD EPYC), summing to 15 min.", "BoltzTraP2, band interpolation and Boltzmann transport (65 atoms, 10 bands, 390 irreducible k-points): 7 s on 4 vCPUs (AMD EPYC).", "Together these used 4.0 vCPU-hours."]}}